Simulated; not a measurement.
{"formula": "Ti2InC", "space_group": "P6_3/mmc", "property": "the optical frequencies, with the atoms that move in each", "method": {"name": "lattice dynamics at Γ, starting from the crystal as relaxed in PBEsol", "program": "our DFT code", "run_in": "PBEsol", "as_run": ["Our DFT code calculated the vibrations at Γ by perturbation theory in PBEsol, for the relaxed crystal."], "in_general": "The harmonic frequencies at the zone centre of the primitive cell are calculated in the ground state's own method and magnetic order, for a metal or an insulator. They leave out the longitudinal shift, anharmonicity and the rest of the zone, so they can't show that a crystal is stable. Against 15 or more crystals' measurements, r²SCAN's and HSE06's highest frequency was typically 2 or 3% off, more if soft. Our DFT code gives the force constants, or VASP the forces on displaced atoms, from which our own scripts take them. The scripts impose the crystal's symmetry and the acoustic sum rule, and find the modes."}, "notes": ["Our DFT code calculated the vibrations at Γ by perturbation theory in PBEsol, for the relaxed crystal."], "structure": {"cell": {"a": 3.108, "c": 14.034}, "sites": [["Ti", "4f", "1/3", "2/3", 0.5786], ["In", "2c", "1/3", "2/3", 0.25], ["C", "2a", 0, 0, 0]], "relaxed_in": "PBEsol", "starting_structure": "a calculated one from the Materials Project"}, "values": {"lowest_optical_vibration_at_Γ_in_cm⁻¹": 67, "highest_vibration_at_Γ_without_the_longitudinal_shift_in_cm⁻¹": 651}, "notes_on_the_results": {"notes": ["Optical vibrations at Γ in cm⁻¹, each with the element that has the largest share of its kinetic energy: 67 (×2, 100% In), 86 (×2, 89% Ti), 99 (×2, 48% In), 128 (98% In), 147 (89% Ti), 197 (48% In), 267 (×2, 100% Ti), 271 (×2, 100% Ti), 372 (100% Ti), 380 (98% Ti), 598 (89% C), 606 (89% C), 649 (×2, 89% C), 651 (×2, 89% C).", "Each element's frequency in cm⁻¹, if one of its atoms moved in every primitive cell, all in step, with the other atoms held, as a root mean square over sites and directions: Ti 272, In 98 and C 600. That leaves out the forces between an atom and its own copies, the nearest 3.1 Å away, so an atom that moved alone could be far faster. The root mean square of all the frequencies at Γ, with the three acoustic ones as zero, is 360 cm⁻¹."]}, "run_times": {"this_calculation": ["Our DFT code, PBEsol DFPT Γ-point phonons with their ground state (8 atoms, 1,024 k-points): 59 s on 16 vCPUs (AMD EPYC)."]}}